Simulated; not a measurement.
{"step": "Ni(tmeda)Cl2* + H* → Ni(tmeda)Cl* + HCl*", "abbreviations": {"tmeda": "tetramethylethylenediamine, C6H16N2"}, "face": "NiAl(110)", "about": "Part of a network of reactions for the thermal atomic layer deposition of NiAl on itself. The slab was cut from the crystal at rev-vdW-DF2's lattice (a = 2.881 Å), and is 6.2 Å thick, with its lowest 50% of atoms held and Al and Ni outermost. In rev-vdW-DF2 it had the lowest surface energy of 8 endings of 5 low-index faces that aren't polar, each in its smallest cell, at chemical potentials midway between those of the film's equilibria with its two neighbouring solids. In rev-vdW-DF2's tests of this slab with Cl, CO and an adatom, a finer k-mesh than the energies' moved an energy of adsorption by up to 0.02 eV (1.2%), a wider cell (where the site was the same) by 0.01 eV (1.1%), and more held layers by 0.04 eV (2.9%), where the percentages are of those energies' mean size.", "method": "Plane-wave PAW DFT in our DFT code. rev-vdW-DF2 made the structures and vibrations, from starts that learned potentials proposed, and r²SCAN+rVV10, optB88-vdW and RPBE are single points on those structures. optB88-vdW is close kin to rev-vdW-DF2, so their agreement shows little, and RPBE has no dispersion, so it binds large fragments too weakly. A star marks what is adsorbed. Each fragment is alone in its cell on a clean face, where a film that grows is crowded and rough. Energies are electronic, with no zero-point energy unless they say so. The slab is Al56Ni56, with its lowest 56 atoms held, in a cell of 1.64 nm² by 25 Å, with a dipole correction. Its k-mesh is 2×2 shifted for structures and 3×3 for energies, which are extrapolated from a Gaussian smearing of 0.2 eV. Each energy had a search for lower electronic states. rev-vdW-DF2's also tested for a magnet, and the other methods have spin only where it found one. Reactants and products are each at their lowest found, and apart, from runs that aren't among those timed here. For a metal complex that any cycle doses, a whole silane, H2, O2, O3 and N2O, that is only among the forms in which it lands from the gas.", "search": "The learned potential PET-MAD began 36 scans and 80 guesses with the bonds half made, and refined the lowest.", "known_errors": ["Against 9 binding energies of H, O and small molecules on Ru, Rh and Ir, derived from measurements, the mean absolute error was 0.33 eV (29% of the mean size) in rev-vdW-DF2, 0.49 (43%) in r²SCAN+rVV10, 0.33 (29%) in optB88-vdW and 0.29 (25%) in RPBE. In rev-vdW-DF2, all of them were too strong. RPBE's error is mostly that of NH₃ and two alkanes, which it binds too weakly or not at all. In rev-vdW-DF2, 7 differences between them of over 0.2 eV (0.61 on average) were 25% off, and 100% had the right sign. So rev-vdW-DF2 missed our pass mark (0.2 eV and 25%, with differences under 50% off and 85% right in sign). Trends between faces are barely tested. No measured case had a halogen, a precursor or a large ligand, or was on Mo or a compound.", "In all 26 whole reactions that were checked against tabulated enthalpies (of metal halides, carbonyls and RuO₄), all four methods put the way from the gaseous precursor to the film too far uphill, by a mean 1.6 to 1.9 eV a molecule (47% to 57% of the mean size). Their spread doesn't show this error, and how it's shared among the steps is unknown.", "A random 162 steps were searched again on PET-MAD alone, about three times as hard and from another seed. In rev-vdW-DF2 its top was over 0.1 eV lower (about 14% of a typical barrier) in 24, and that much higher in 11. Only 10 of the lower ones were converged saddles that lead to the products, and those were at most 0.5 eV lower.", "As a test of the program alone, VASP made r²SCAN+rVV10 single points on the same structures for 1099 steps of smaller fragments without spin. Its barriers differed from our DFT code's by a mean 0.004 eV (0.6% of their mean size), and by at most 0.03."], "outcome": "Its barrier is unknown, which doesn't show that the step is slow. The search with the potential found no path from these reactants to these products.", "reaction_energy_eV": {"rev-vdW-DF2": 0.15, "r²SCAN+rVV10": 0.7, "optB88-vdW": 0.18, "RPBE": 0.19, "range": "0.55 eV, 180% of their mean size (0.55 eV without RPBE)", "signs": "agree"}, "notes": ["Ni(tmeda)Cl2* is taken as it lands from the gas, with no full bond from its Ni to the slab. A form with one may be much lower, and may be the one in which it lands on another face.", "Whatever has over nine atoms other than H is in a wider cell than the rest. Each energy is taken against its own cell's clean slab."], "run_times": ["a search for a fragment's poses with the learned potential PET-MAD (139 atoms): 612 s on 16 vCPUs (AMD EPYC).", "a search for a step's saddles with the learned potential PET-MAD (140 atoms): 5,112 s on 16 vCPUs (AMD EPYC)."]}